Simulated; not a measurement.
{"formula": "BaSr3Pt", "space_group": "Pmn2_1", "property": "electric field gradients and quadrupole couplings", "method": {"name": "r²SCAN+rVV10", "program": "dft", "known_error": "These runs use's own PAW data, which differ from the ground state's."}, "notes": ["The gradients are for atoms at rest. Vzz is the tensor's principal value of largest size. A coupling is the size of eQVzz/h, for the isotope's tabulated quadrupole moment Q (Stone, IAEA, INDC(NDS)-0833, 2021). A site's number counts its element's sites in the structure's order.", "Spin–orbit coupling is left out, which can move the gradients at and beside Pt. In our tests it moved some heavy elements' by next to nothing, and Bi's in Bi₂Se₃ by over half.", "We haven't compared a gradient at Pt with measurement, so the known error doesn't cover it."], "caution": "Some of these results are doubtful; see the notes after them.", "structure": {"cell": {"a": 8.596, "b": 7.548, "c": 7.137}, "sites": [["Ba", "2a", 0, 0.1702, 0], ["Sr", "2a", 0, 0.8189, 0.4788], ["Sr", "4b", 0.2493, 0.3432, 0.4875], ["Pt", "2a", 0, 0.5012, 0.2369]], "relaxed_in": "r²SCAN+rVV10", "starting_structure": "a calculated one from the Alexandria database"}, "values": {"sites": {"Ba": {"Vzz_1e21_V_per_m2": -4.44, "asymmetry": 0.23, "isotope": "137Ba", "quadrupole_coupling_size_MHz": 25.4, "highest_NQR_line_MHz": 12.8}, "Sr1": {"Vzz_1e21_V_per_m2": -4.41, "asymmetry": 0.11, "isotope": "87Sr", "quadrupole_coupling_size_MHz": 32.5, "highest_NQR_line_MHz": 5.41}, "Sr2": {"Vzz_1e21_V_per_m2": -6.34, "asymmetry": 0.26, "isotope": "87Sr", "quadrupole_coupling_size_MHz": 46.8, "highest_NQR_line_MHz": 7.75}, "Pt": {"Vzz_1e21_V_per_m2": 10.9, "asymmetry": 0.2, "Vzz_axis": "along its bonds to Ba and Sr"}}}, "ground_state": {"method": "r²SCAN+rVV10", "program": "dft", "energy_above_hull_meV_per_atom": 5, "magnetic_order": null}, "notes_on_the_results": {"notes": ["By Löwdin's projections in the DFT code, Pt's d orbitals hold 9.17 electrons, and dxy + dx²−y² − (dxz + dyz)/2 − dz² is +0.03, with z along the axis of Vzz. These counts move charge from anions to cations, so they compare only between sites with like neighbours, and to about 0.03 electron. A positive imbalance makes Vzz more positive, but uneven p orbitals, which aren't counted, often outweigh it.", "The gradient at Pt is what is left of large parts that cancel.", "At Ba, Sr1 and Sr2, a coarser mesh of k-points may change the gradient by up to a quarter, or by 0.04 × 10²¹ V/m² where it is small.", "The remaining notes are on the crystal's structure and ground state.", "Another structure of this formula, one from OQMD in space group I4mm, lies 5 meV per atom below the crystal."]}, "run_times": {"this_property": ["r²SCAN+rVV10 single point with electric field gradients (10 atoms, 864 k-points): 5.9 min on 4 vCPUs (Intel Xeon).", "r²SCAN+rVV10 single point with electric field gradients on a coarser k-mesh as a check (10 atoms, 420 k-points): 4.5 min on 4 vCPUs (Intel Xeon).", "r²SCAN+rVV10 single point (10 atoms, 200 k-points): 48 s on 16 vCPUs (Intel Xeon).", "Together these used 55 vCPU-minutes."]}}